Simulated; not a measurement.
{"formula": "RbNaSnF6", "space_group": "Pbcn", "property": "electric field gradients and quadrupole couplings", "method": {"name": "r²SCAN", "program": "dft", "known_error": "In our tests on 74 crystals, 83 quadrupole couplings of various elements lay typically 10% from the measured ones, and within 25% four times in five, though small ones can be far off."}, "notes": ["The gradients are for atoms at rest. Vzz is the tensor's principal value of largest size. A coupling is the size of eQVzz/h, for the isotope's tabulated quadrupole moment Q (Stone, IAEA, INDC(NDS)-0833, 2021). A site's number counts its element's sites in the structure's order.", "Spin–orbit coupling is left out, which can move the gradients at and beside Sn. In our tests it moved some heavy elements' by next to nothing, and Bi's in Bi₂Se₃ by over half.", "The remaining notes are on the crystal's structure and ground state.", "The gap of a halide in r²SCAN is typically 25 to 35% too narrow, by our tests."], "structure": {"cell": {"a": 8.118, "b": 13.113, "c": 10.872}, "sites": [["Rb", "4c", 0, 0.069, 0.25], ["Rb", "4c", 0, 0.6297, 0.25], ["Na", "8d", 0.2455, 0.358, 0.0755], ["Sn", "8d", 0.2508, 0.3632, 0.4276], ["F", "8d", 0.0195, 0.3837, 0.4751], ["F", "8d", 0.0177, 0.1621, 0.8821], ["F", "8d", 0.1852, 0.0002, 0.4833], ["F", "8d", 0.2073, 0.2204, 0.3782], ["F", "8d", 0.2088, 0.424, 0.2639], ["F", "8d", 0.2122, 0.1868, 0.0982]], "relaxed_in": "r²SCAN", "starting_structure": "a measured one from the Crystallography Open Database"}, "values": {"sites": {"Rb1": {"Vzz_1e21_V_per_m2": 1.02, "asymmetry": 0.47, "isotope": "87Rb", "quadrupole_coupling_size_MHz": 3.28, "highest_NQR_line_MHz": 1.7}, "Rb2": {"Vzz_1e21_V_per_m2": -1.97, "asymmetry": 0.3, "isotope": "87Rb", "quadrupole_coupling_size_MHz": 6.36, "highest_NQR_line_MHz": 3.22}, "Na": {"Vzz_1e21_V_per_m2": 0.38, "asymmetry": 0.33, "Vzz_axis": "towards a neighbouring F", "isotope": "23Na", "quadrupole_coupling_size_MHz": 0.967, "highest_NQR_line_MHz": 0.493}, "Sn": {"Vzz_1e21_V_per_m2": 2.86, "asymmetry": 0.33}, "F1": {"Vzz_1e21_V_per_m2": 11.5, "asymmetry": 0.1}, "F2": {"Vzz_1e21_V_per_m2": 11.4, "asymmetry": 0.05}, "F3": {"Vzz_1e21_V_per_m2": 10.6, "asymmetry": 0.11}, "F4": {"Vzz_1e21_V_per_m2": 10.9, "asymmetry": 0.13}, "F5": {"Vzz_1e21_V_per_m2": 10.7, "asymmetry": 0.11}, "F6": {"Vzz_1e21_V_per_m2": 9.86, "asymmetry": 0.14}}}, "ground_state": {"method": "r²SCAN", "program": "dft", "energy_above_hull_meV_per_atom": 1, "magnetic_order": "none"}, "run_times": {"this_property": ["r²SCAN single point with electric field gradients (72 atoms, 54 k-points): 49 s on 16 vCPUs (Intel Xeon)."]}}